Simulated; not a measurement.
{"formula": "CsInO", "space_group": "Cmce", "property": "plasma frequency and Fermi velocity", "method": {"name": "r²SCAN+rVV10", "program": "The DFT code and BoltzTraP2 26.3.1", "known_error": "In our tests on 28 metals, its plasma frequencies missed the measured ones by 13% in the median and were mostly too high, most of all in the magnets Fe and FeSn, at 1.7 and 2.6 times the measured."}, "caution": "Some of these results are doubtful; see the notes after them.", "structure": {"cell": {"a": 5.629, "b": 13.262, "c": 8.433}, "sites": [["Cs", "8f", 0, 0.1764, 0.0911], ["In", "8f", 0, 0.0448, 0.6714], ["O", "8f", 0, 0.1029, 0.4354]], "relaxed_in": "r²SCAN+rVV10", "starting_structure": "a calculated one from the Open Quantum Materials Database"}, "values": {"plasma_frequency_eV": null, "rms_fermi_velocity_1e5_m_per_s": null, "resistivity_times_mean_free_path_1e-16_ohm_m2": null}, "ground_state": {"method": "r²SCAN+rVV10", "program": "dft", "energy_above_hull_meV_per_atom": 0, "magnetic_order": "none"}, "notes_on_the_results": {"notes": ["BoltzTraP2 interpolated the bands from 15180 irreducible k-points. The sums over the Fermi surface are at 300 K, without spin–orbit coupling. The plasma frequency is Drude's, unscreened. All electrons are taken to have one mean free path λ, which isn't calculated. Correlations that make electrons heavier are left out. The figures below failed a check, so they are only a guide, and aren't given as values.", "The plasma frequency is 1.86 eV along a, 0.33 along c and 0.20 along b, with a root mean square of 1.10. The root-mean-square velocity is 8.32 × 10⁵ m/s. On their own k-mesh, these sums have 0.017 states per eV and atom at the Fermi level.", "The resistivity times λ is 143 × 10⁻¹⁶ Ω m² along a, 1800 along c and 5300 along b, with a harmonic mean of 388. A product of over 999 isn't given as a value, since it is only rough, and the k-mesh's noise can make it far too low.", "With under 0.02 states per eV and atom at the Fermi level the sums are unsure, since the k-meshes may miss or misjudge such small pockets of carriers.", "These figures aren't quite converged: between the two densest k-meshes that were used, the lowest, the middle and the highest plasma frequency differ by 0.01, 0.01 and 0.06 eV, and their root mean square by 3%.", "A plasma frequency under 0.2 eV may be mostly the k-mesh's noise.", "The remaining notes are on the crystal's structure and ground state.", "Learned potentials relaxed some other structures of this formula and put them higher, and DFT didn't calculate them, so one may still be lower.", "The ground state's bands, in r²SCAN+rVV10, touch or overlap only slightly, and that functional can close a real gap."]}, "run_times": {"this_property": ["r²SCAN+rVV10 single point with band energies, 23 runs (12 atoms, 160 k-points): from 14 s (bands at 56 k-points) to 2.2 min (bands at 1,876 k-points) on 16 vCPUs, summing to 20 min.", "BoltzTraP2, band interpolation and Boltzmann transport, 5 runs (12 atoms, 4 bands): from 2 s (56 irreducible k-points) to 20 s (2,100 irreducible k-points) on 4 vCPUs (Intel Xeon), summing to 31 s.", "BoltzTraP2, band interpolation and Boltzmann transport, 2 runs (12 atoms): 2.6 min (4 bands, 5,628 irreducible k-points) and 16 min (5 bands, 15,180 irreducible k-points) on 32 vCPUs.", "Together these used 15 vCPU-hours."]}}